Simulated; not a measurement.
{"series": "Films of Cu3Al (space group Pmmn) with diffuse faces", "what_changes": "the face and the current's direction", "about": "These values are gathered from the members' own records, and the series may have further members that aren't given here. A pair of members is compared in the methods that have both. The methods disagree on it if two put it in opposite orders, each by more than any stated margin, and it's otherwise too close to tell if one is within that margin. Signs are counted likewise. A percentage is null where the mean size is within the margin. Agreement between methods doesn't show that they're right.", "quantities": [{"quantity": "the resistivity at 10 nm and 295 K, in µΩ cm", "methods_and_checks": ["Plane-wave PAW DFT, on perfect crystals, each at its functional's own 0 K lattice. Each film or square line is a flawless single crystal at 295 K, with the bulk's bands, and with walls that are assumed to scatter every electron diffusely. Grain boundaries, liners, surface states and confinement are left out, so the narrowest widths only show that model's limit. It's solved in the relaxation-time approximation, in which each state takes the transport time of the nearest patch of the Fermi surface in the bulk's full Boltzmann solution for scattering by phonons. A mean is over 192 evenly spread orientations, as for long grains in series. This model passed its lab check on elemental metals' films. With diffuse faces the main method differed from 16 measured rises in resistivity of thin single-crystal films, of 6 elemental metals and nearly all from one laboratory, by 39% on average (12 too low), where our limit for passing is 50%, and gave about half of the one magnet's. It differed from 12 less certain values by a factor of 1.5 on average. An earlier study of this model missed a stricter limit on more films. Lines are unchecked. No compound has a firm check. The indices count a conventional cell whose a, b and c are 4.19, 5.14 and 4.48 Å."], "members": [{"member": "(001), with the current along [100]", "r²SCAN": 6.64, "PBEsol": 6.63, "RPBE": 7.26}, {"member": "(001), with the current at right angles to [100]", "r²SCAN": 7.78, "PBEsol": 7.68, "RPBE": 8.14}, {"member": "(100), with the current along [001]", "r²SCAN": 9.72, "PBEsol": 9.61, "RPBE": 10.0}, {"member": "(100), with the current at right angles to [001]", "r²SCAN": 10.3, "PBEsol": 10.3, "RPBE": 10.4}, {"member": "(010), with the current along [100]", "r²SCAN": 7.72, "PBEsol": 7.7, "RPBE": 8.27}, {"member": "(010), with the current at right angles to [100]", "r²SCAN": 9.64, "PBEsol": 9.45, "RPBE": 10.0}, {"member": "(110), with the current along [001]", "r²SCAN": 9.38, "PBEsol": 9.21, "RPBE": 9.74}, {"member": "(110), with the current at right angles to [001]", "r²SCAN": 8.81, "PBEsol": 8.74, "RPBE": 9.31}, {"member": "(101), with the current along [010]", "r²SCAN": 9.71, "PBEsol": 9.61, "RPBE": 9.98}, {"member": "(101), with the current at right angles to [010]", "r²SCAN": 8.33, "PBEsol": 8.29, "RPBE": 8.87}, {"member": "(011), with the current along [100]", "r²SCAN": 7.04, "PBEsol": 7.02, "RPBE": 7.62}, {"member": "(011), with the current at right angles to [100]", "r²SCAN": 9.61, "PBEsol": 9.56, "RPBE": 10.1}, {"member": "(111), with the current along [10-1]", "r²SCAN": 7.73, "PBEsol": 7.7, "RPBE": 8.26}, {"member": "(111), with the current at right angles to [10-1]", "r²SCAN": 9.39, "PBEsol": 9.32, "RPBE": 9.84}], "agreement": {"margin": 0.08, "all methods": {"on_each_member's_sign": {"agree": 14, "disagree": 0}, "on_each_pair's_order": {"agree": 81, "disagree": 2, "too_close_to_tell": 8}}, "PBEsol against r²SCAN": {"on_each_member's_sign": {"agree": 14, "disagree": 0}, "on_each_pair's_order": {"agree": 81, "disagree": 0, "too_close_to_tell": 10}, "mean_difference": -0.07, "mean_absolute_difference_as_percent_of_the_mean_size": 0.8, "mean_absolute_difference_in_changes_between_members_as_percent_of_their_mean_size": 5.0}, "RPBE against r²SCAN": {"on_each_member's_sign": {"agree": 14, "disagree": 0}, "on_each_pair's_order": {"agree": 81, "disagree": 2, "too_close_to_tell": 8}, "mean_difference": 0.428, "mean_absolute_difference_as_percent_of_the_mean_size": 4.9, "mean_absolute_difference_in_changes_between_members_as_percent_of_their_mean_size": 12.5}}}]}